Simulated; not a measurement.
{"formula": "MgZnPdO4", "space_group": "Imma", "property": "orbital make-up of the electronic states", "method": {"name": "r²SCAN, with Löwdin's projections of the states", "program": "our DFT code", "known_error": "In our tests on 61 crystals, our DFT code and VASP agreed within 0.05 eV on a centre and 1 point on a share nine times in ten, but another choice of orbitals often changes a share by 10 to 60% of itself, and typically moves a centre by 0.1 eV, or by 0.3 for an early metal's d and 0.7 for a metal's p."}, "notes": ["Our DFT code projects the states on free atoms' orbitals, made orthogonal by Löwdin's method, and our own script averages over energy, so counts and shares are approximate.", "A shell's centre is the mean energy of the middle 80% of its filled states, over all its element's atoms, and its marks are the means around their 10% and 90% points. Its count includes its share of the bonds, so a formally empty shell has one too.", "What a shell has below the lowest energy that is counted, as in the 2s bands of N, O and F, is left out, so its count can be short.", "In our tests against measurement (in arXiv:1505.05245 and arXiv:2007.11150), r²SCAN put the d states of Zn and Cd 1.6 to 3.2 eV too high.", "Energies are from the valence-band top, and states are counted down to −12 eV, or −17 for Zn 3d. A shell may have gaps between its marks, so its centre is a mean and needn't be a level. Weight in a distant band can pull a mark far out, and the centre too.", "The shares of the highest filled and the lowest empty state are means over any states that are degenerate with them. Those within 0.3 eV can differ, since a flatter band nearby can outweigh that state.", "The rest of the states lies in shells that aren't named, such as most elements' outer s, or in no orbital, as between the atoms. Most metals' empty p shells aren't projected on, so their neighbours' counts and shares take in part of that weight.", "The remaining notes are on the crystal's structure and ground state.", "The gap of an oxide of Zn, Cd, In or tetravalent Sn in r²SCAN is often half the real one."], "values": {"filled_shells": {"Zn 3d": {"electrons_per_atom": 9.9, "centre_eV": -4.8, "lower_mark_eV": -5.9, "upper_mark_eV": -2.6}, "Pd 4d": {"electrons_per_atom": 7.9, "centre_eV": -3.92, "lower_mark_eV": -6.4, "upper_mark_eV": -0.9}, "O 2p": {"electrons_per_atom": 5.1, "centre_eV": -3.09, "lower_mark_eV": -6.1, "upper_mark_eV": -0.8}}, "shares_within_0.3_eV_of_the_valence_band_top_percent": {"O 2p": 72, "Pd 4d": 24, "Zn 3d": 2, "the rest": 2}, "shares_within_0.3_eV_of_the_conduction_band_bottom_percent": {"Pd 4d": 47, "O 2p": 39, "Zn 3d": 1, "the rest": 13}, "shares_of_the_highest_filled_state_percent": {"O 2p": 68, "Pd 4d": 29, "Zn 3d": 2, "the rest": 2}, "shares_of_the_lowest_empty_state_percent": {"Pd 4d": 47, "O 2p": 27, "Zn 3d": 1, "the rest": 25}}, "structure": {"cell": {"a": 5.909, "b": 6.044, "c": 8.466}, "sites": [["Mg", "4c", 0.25, 0.25, 0.25], ["Zn", "4e", 0, 0.25, 0.6468], ["Pd", "4a", 0, 0, 0], ["O", "8h", 0, 0.0209, 0.2368], ["O", "8i", 0.2274, 0.25, 0.0026]], "relaxed_in": "r²SCAN", "starting_structure": "a calculated one from the Alexandria database"}, "ground_state": {"method": "r²SCAN", "program": "our DFT code", "energy_above_hull_meV_per_atom": 0, "magnetic_order": "none"}, "run_times": {"this_property": ["Our DFT code, r²SCAN single point with density of states (14 atoms, 6×6×6 k-mesh, 13×13×13 k-mesh for the density of states): 21 s on 16 vCPUs (AMD EPYC)."]}}